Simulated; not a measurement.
{"formula": "LaRhZn4", "space_group": "F-43m", "property": "effective masses", "method": {"name": "r²SCAN without spin–orbit coupling or phonons, as the bare bands' conductivity masses, averaged over each edge's carriers at 300 K", "program": "The DFT code and BoltzTraP2 26.3.1", "known_error": "We have no test on the edges of a gap that may lie between d levels, whose masses depend strongly on the functional."}, "notes": ["The distance to the next band is the least at one k-point, among the states within 0.1 eV of the edge.", "Coordinates of k are in the reciprocal axes of the conventional cell.", "The remaining notes are on the crystal's structure and ground state.", "In an intermetallic compound, boride, carbide or silicide of a transition metal, the gap in r²SCAN can be too wide as well as too narrow."], "structure": {"cell": {"a": 7.385}, "sites": [["La", "4a", 0, 0, 0], ["Rh", "4c", 0.25, 0.25, 0.25], ["Zn", "16e", 0.6226, 0.6226, 0.6226]], "relaxed_in": "r²SCAN", "starting_structure": "a calculated one from the Alexandria database"}, "values": {"electron_mass_mₑ": 0.41, "electron_density_of_states_mass_mₑ": 2.4, "effective_density_of_conduction_states_at_300_K_per_cm3": 9.5e+19, "conduction_bottom_at": "near k = (0.35, 0.35, 0)", "distance_to_the_next_conduction_band_eV": 0.41, "hole_mass_mₑ": 0.18, "hole_density_of_states_mass_mₑ": 0.66, "effective_density_of_valence_states_at_300_K_per_cm3": 1.3e+19, "valence_top_at": "W", "distance_to_the_next_valence_band_eV": 1.44}, "ground_state": {"method": "r²SCAN", "program": "dft", "energy_above_hull_meV_per_atom": 107, "magnetic_order": "none"}, "run_times": {"this_property": ["r²SCAN single point with band energies, 7 runs (6 atoms, 6×6×6 k-mesh): from 6 s (bands at 1 k-point) to 46 s (bands at 320 k-points) on 4 vCPUs (Intel Xeon), summing to 2.9 min.", "BoltzTraP2, band interpolation and Boltzmann transport (6 atoms, 3 bands, 647 irreducible k-points): 21 s on 4 vCPUs (Intel Xeon).", "Together these used 13 vCPU-minutes."]}}